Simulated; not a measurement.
{"formula": "BaSrMgBi2", "space_group": "Cmc2_1", "property": "infrared spectrum", "method": {"name": "r²SCAN+rVV10, from the harmonic vibrations at Γ and the Born charges, with the response to a field in r²SCAN", "program": "dft", "known_error": "In our tests of r²SCAN on 200 measured infrared and Raman lines of 41 crystals, half of the frequencies were within 1.6% and nine in ten within 7%, soft ones worst, but no intensity was compared with a measurement."}, "notes": ["By symmetry, the optical modes are 5A2, seen in Raman spectra alone; and 9A1 + 4B1 + 9B2, seen in both Raman and infrared spectra.", "Only a few kinds of bond are examined in naming a mode's motion, so it may also stretch others.", "The lines are at their harmonic, transverse frequencies. Stability away from Γ wasn't calculated. Intensities are areas, averaged over directions and for a mole of the formula as it's written. A relative one has the largest as 100, and is null where symmetry forbids the line. Brackets give the direction of the field that is absorbed. Only the main shares of the kinetic energy are given.", "The remaining notes are on the crystal's structure and ground state.", "The ground state's two gaps alone don't show whether spin–orbit coupling has inverted the bands.", "Without spin–orbit coupling, the gap in r²SCAN+rVV10 of a compound of Pb, Bi or Po can be far wider than the real one, as it is in PbTe and Bi₂Te₃.", "With spin–orbit coupling a gap in r²SCAN+rVV10 is usually too narrow, unless the bands are inverted, so it needn't be nearer the real one than the gap without."], "caution": "Some of these results are doubtful; see the notes after them.", "values": {"infrared_active_lines": 22, "strongest_line_cm-1": 120, "its_intensity_km_per_mol": 174, "total_intensity_km_per_mol": 903, "highest_polar_longitudinal_frequency_cm-1": 239, "lines": [{"frequency_cm-1": 46, "symmetry": "A1 (∥ c)", "relative_intensity": 5, "raman_active": true, "kinetic_energy": "Bi 69%, Ba 26%"}, {"frequency_cm-1": 47, "symmetry": "B2 (∥ b)", "relative_intensity": 2, "raman_active": true, "kinetic_energy": "Bi 81%, Ba 15%"}, {"frequency_cm-1": 51, "symmetry": "A2", "relative_intensity": null, "raman_active": true, "kinetic_energy": "Bi 58%, Ba 40%"}, {"frequency_cm-1": 51, "symmetry": "A1 (∥ c)", "relative_intensity": 5, "raman_active": true, "kinetic_energy": "Ba 47%, Bi 41%"}, {"frequency_cm-1": 57, "symmetry": "A1 (∥ c)", "relative_intensity": 9, "raman_active": true, "kinetic_energy": "Bi 64%, Ba 20%, Sr 16%"}, {"frequency_cm-1": 62, "symmetry": "B1 (∥ a)", "relative_intensity": 3, "raman_active": true, "kinetic_energy": "Bi 57%, Ba 28%"}, {"frequency_cm-1": 68, "symmetry": "B2 (∥ b)", "relative_intensity": 0, "raman_active": true, "kinetic_energy": "Ba 63%, Bi 34%"}, {"frequency_cm-1": 70, "symmetry": "A2", "relative_intensity": null, "raman_active": true, "kinetic_energy": "Bi 75%, Ba 21%"}, {"frequency_cm-1": 77, "symmetry": "B1 (∥ a)", "relative_intensity": 14, "raman_active": true, "kinetic_energy": "Ba 50%, Bi 47%"}, {"frequency_cm-1": 77, "symmetry": "B2 (∥ b)", "relative_intensity": 7, "raman_active": true, "kinetic_energy": "Bi 76%, Ba 22%"}, {"frequency_cm-1": 77, "symmetry": "A1 (∥ c)", "relative_intensity": 5, "raman_active": true, "kinetic_energy": "Bi 85%"}, {"frequency_cm-1": 82, "symmetry": "B2 (∥ b)", "relative_intensity": 1, "raman_active": true, "kinetic_energy": "Bi 95%"}, {"frequency_cm-1": 84, "symmetry": "A2", "relative_intensity": null, "raman_active": true, "kinetic_energy": "Bi 61%, Ba 39%"}, {"frequency_cm-1": 90, "symmetry": "A1 (∥ c)", "relative_intensity": 12, "raman_active": true, "kinetic_energy": "Ba 66%, Bi 25%"}, {"frequency_cm-1": 93, "symmetry": "B2 (∥ b)", "relative_intensity": 94, "raman_active": true, "kinetic_energy": "Ba 63%, Bi 34%"}, {"frequency_cm-1": 104, "symmetry": "A2", "relative_intensity": null, "raman_active": true, "kinetic_energy": "Sr 98%"}, {"frequency_cm-1": 105, "symmetry": "A1 (∥ c)", "relative_intensity": 22, "raman_active": true, "kinetic_energy": "Sr 61%, Bi 26%"}, {"frequency_cm-1": 112, "symmetry": "A1 (∥ c)", "relative_intensity": 27, "raman_active": true, "kinetic_energy": "Sr 78%, Bi 18%"}, {"frequency_cm-1": 118, "symmetry": "B2 (∥ b)", "relative_intensity": 4, "raman_active": true, "kinetic_energy": "Sr 78%"}, {"frequency_cm-1": 120, "symmetry": "B1 (∥ a)", "relative_intensity": 100, "raman_active": true, "kinetic_energy": "Sr 69%, Bi 29%"}, {"frequency_cm-1": 131, "symmetry": "B2 (∥ b)", "relative_intensity": 6, "raman_active": true, "kinetic_energy": "Sr 72%, Mg 22%"}, {"frequency_cm-1": 154, "symmetry": "A1 (∥ c)", "relative_intensity": 54, "raman_active": true, "kinetic_energy": "Mg 91%", "motion": "stretches Mg–Bi"}, {"frequency_cm-1": 183, "symmetry": "B2 (∥ b)", "relative_intensity": 1, "raman_active": true, "kinetic_energy": "Mg 71%, Sr 25%", "motion": "stretches Mg–Bi"}, {"frequency_cm-1": 221, "symmetry": "B2 (∥ b)", "relative_intensity": 46, "raman_active": true, "kinetic_energy": "Mg 96%", "motion": "stretches Mg–Bi"}, {"frequency_cm-1": 224, "symmetry": "A1 (∥ c)", "relative_intensity": 12, "raman_active": true, "kinetic_energy": "Mg 93%", "motion": "stretches Mg–Bi"}, {"frequency_cm-1": 229, "symmetry": "B1 (∥ a)", "relative_intensity": 89, "raman_active": true, "kinetic_energy": "Mg 92%", "motion": "stretches Mg–Bi"}, {"frequency_cm-1": 230, "symmetry": "A2", "relative_intensity": null, "raman_active": true, "kinetic_energy": "Mg 94%", "motion": "stretches Mg–Bi"}]}, "structure": {"cell": {"a": 4.951, "b": 18.918, "c": 7.881}, "sites": [["Ba", "4a", 0, 0.201, 0], ["Sr", "4a", 0, 0.0228, 0.3029], ["Mg", "4a", 0, 0.4067, 0.1404], ["Bi", "4a", 0, 0.1667, 0.5471], ["Bi", "4a", 0, 0.4382, 0.5183]], "relaxed_in": "r²SCAN+rVV10", "starting_structure": "a guess, made by putting other elements into another crystal's structure, and relaxing or resizing it with learned potentials"}, "ground_state": {"method": "r²SCAN+rVV10", "program": "dft", "energy_above_hull_meV_per_atom": 0, "magnetic_order": "none"}, "notes_on_the_results": {"notes": ["The second strongest line, at 93 cm⁻¹, is 94% as strong as the strongest, so a small error could make them change places.", "The Born charges, as means over directions and each element's atoms, are 2.62 for Ba, 2.00 for Sr, 1.65 for Mg and −3.13 for Bi. A line's dipole needn't follow from the mean Born charges, since their principal values run from 2.00 to 3.45 for Ba and from 1.49 to 2.34 for Sr.", "Spin–orbit coupling more than halves the gap in r²SCAN+rVV10, so these values, which leave it out, may be far off."]}, "run_times": {"this_property": ["r²SCAN+rVV10 finite-difference Γ-point phonons with their ground state (10 atoms, 60 k-points): 1.7 min on 16 vCPUs (AMD EPYC).", "r²SCAN DFPT permittivity and Born charges with their ground state (10 atoms, 60 k-points, 360-point k-mesh for the density and further k-points of its own for the field's response): 2.8 min on 16 vCPUs (AMD EPYC).", "Together these used 73 vCPU-minutes."]}}